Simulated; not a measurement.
{"formula": "Li2LaNpO6", "space_group": "R-3", "property": "band gap", "method": {"name": "HSE06, without phonons or spin–orbit coupling, but for the values that name the coupling", "program": "dft", "known_error": "In our three tests on gaps that end in an empty f level, HSE06 without spin–orbit coupling lay 0 to 1.1 eV above the measured optical gap."}, "notes": ["HSE06's band edges were sought on its k-mesh, at points where the ground state's bands lie at or near their edges, and where its own levels pointed to a narrower gap. So a place that symmetry doesn't fix is usually taken from those bands, and is only rough.", "The change that spin–orbit coupling makes to the gap is from HSE06 made self-consistent with it.", "Coordinates of k are in the reciprocal axes of the conventional cell."], "structure": {"cell": {"a": 5.33, "c": 16.504}, "sites": [["Li", "6c", 0, 0, 0.1965], ["La", "3a", 0, 0, 0], ["Np", "3b", 0, 0, 0.5], ["O", "18f", 0.0156, 0.3579, 0.2346]], "relaxed_in": "r²SCAN", "starting_structure": "a calculated one from the Alexandria database"}, "values": {"band_gap_eV": 3.19, "gap_type": "indirect, but nearly direct", "valence_top_at": "near k = (0.11, 0.19, 0.33)", "conduction_bottom_at": "zone-boundary point k = (0.5, 0, 0.5)", "least_direct_gap_eV": 3.2, "least_direct_gap_at": "near k = (0.11, 0.19, 0.33)", "band_gap_with_spin_orbit_eV": 2.8, "gap_type_with_spin_orbit": "indirect", "least_direct_gap_with_spin_orbit_eV": 2.85}, "ground_state": {"method": "r²SCAN", "program": "dft", "energy_above_hull_meV_per_atom": 50, "band_gap_eV": 1.45, "band_gap_with_spin_orbit_eV": 1.14, "magnetic_order": "none"}, "run_times": {"this_property": ["HSE06 single point with band energies, 2 runs (10 atoms): 46 s (25 k-points, bands at 4 k-points) and 87 s (100 k-points, bands at 5 k-points) on 16 vCPUs (Intel Xeon).", "HSE06+SOC single point with band energies (10 atoms, 25 k-points, bands at 4 k-points): 76 s on 16 vCPUs (AMD EPYC).", "Together these used 56 vCPU-minutes."]}}